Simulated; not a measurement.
{"formula": "K2TaCl6", "space_group": "Fm-3m", "property": "electric field gradients and quadrupole couplings", "method": {"name": "r²SCAN+rVV10", "program": "dft", "known_error": "In our tests on 74 crystals, none a known magnet or with a U, 83 quadrupole couplings lay typically 10% from the measured ones, but small ones can be far off, and in four salts with nearly degenerate d orbitals Fe's Mössbauer splittings were mostly 1.6 to 3 times too large."}, "notes": ["The gradients are for atoms at rest. Vzz is the tensor's principal value of largest size. A coupling is the size of eQVzz/h, for the isotope's tabulated quadrupole moment Q (Stone, IAEA, INDC(NDS)-0833, 2021).", "Spin–orbit coupling is left out, which can move the gradients at and beside Ta. In our tests it moved some heavy elements' by next to nothing, and Bi's in Bi₂Se₃ by over half.", "The gradients are those of the magnetic state, whose order, uneven filling of the orbitals or slight distortion can give a site a gradient or an asymmetry that the structure's symmetry forbids. Where it makes a site's atoms differ, the largest is given. An NQR line leaves out the hyperfine field of that order, which would split it.", "The remaining notes are on the crystal's structure and ground state.", "A real form can lie above another if it is made at high pressure or temperature. DFT can also misrank two forms, as r²SCAN puts rutile above anatase, and hcp Co above bcc.", "Without a U, the gap in r²SCAN+rVV10 of a compound with moments on an open d shell can be several times too narrow.", "The magnetic orders were compared without spin–orbit coupling, which is strong on Ta, and can change which is lowest.", "r²SCAN+rVV10 can choose the wrong magnetic order, or give one to a crystal that really has none."], "caution": "The crystal's structure or ground state is in some doubt; see the notes after the results.", "structure": {"cell": {"a": 9.799}, "sites": [["K", "8c", 0.25, 0.25, 0.25], ["Ta", "4a", 0, 0, 0], ["Cl", "24e", 0.2454, 0, 0]], "relaxed_in": "r²SCAN+rVV10", "starting_structure": "a measured one from the Crystallography Open Database"}, "values": {"sites": {"K": {"Vzz_1e21_V_per_m2": -0.29, "asymmetry": 0.0, "isotope": "39K", "quadrupole_coupling_size_MHz": 0.418, "highest_NQR_line_MHz": 0.209}, "Ta": {"Vzz_1e21_V_per_m2": -26.3, "asymmetry": 0.0, "isotope": "181Ta", "quadrupole_coupling_size_MHz": 2014, "highest_NQR_line_MHz": 432}, "Cl": {"Vzz_1e21_V_per_m2": 6.64, "asymmetry": 0.41, "Vzz_axis": "along ⟨100⟩ (towards a neighbouring Ta)", "isotope": "35Cl", "quadrupole_coupling_size_MHz": 13.1, "highest_NQR_line_MHz": 6.74}}}, "ground_state": {"method": "r²SCAN+rVV10", "program": "dft", "energy_above_hull_meV_per_atom": 7, "magnetic_order": "ferromagnetic"}, "notes_on_the_results": {"notes": ["By Löwdin's projections, Cl's p orbital along the axis of Vzz holds 1.73 electrons, and the two across it 1.88 each on average. These counts move charge from anions to cations, so they compare only between sites with like neighbours, and to about 0.03 electron. In our tests an imbalance of under 0.2 electron followed the gradient poorly.", "The remaining notes are on the crystal's structure and ground state.", "Its volume ends 6% smaller than in the measured structure from which it began, which is beyond the usual error.", "Another structure of this formula, one built by analogy with a form of K₂NbCl₆, in space group P4/mnc, lies 6 meV per atom below the crystal.", "A distortion to a lower symmetry strains the crystal by up to 1.4% and shifts atoms by up to 0.01 Å, which is averaged out in the structure that is given."]}, "run_times": {"this_property": ["r²SCAN+rVV10 single point with electric field gradients (9 atoms, 243 k-points, spin-polarised): 19 s on 16 vCPUs (AMD EPYC).", "r²SCAN+rVV10 single point (9 atoms, 243 k-points, spin-polarised): 21 s on 16 vCPUs (AMD EPYC).", "Together these used 11 vCPU-minutes."]}}